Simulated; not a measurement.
{"formula": "TaVRu2Sb2", "space_group": "Pm", "property": "electric field gradients and quadrupole couplings", "method": {"name": "r²SCAN", "program": "dft", "known_error": "In our tests on 74 crystals, 83 quadrupole couplings of various elements lay typically 10% from the measured ones, and within 25% four times in five, though small ones can be far off."}, "notes": ["The gradients are for atoms at rest. Vzz is the tensor's principal value of largest size. A coupling is the size of eQVzz/h, for the isotope's tabulated quadrupole moment Q (Stone, IAEA, INDC(NDS)-0833, 2021). A site's number counts its element's sites in the structure's order.", "Spin–orbit coupling is left out, which can move the gradients at and beside Ta and Sb. In our tests it moved some heavy elements' by next to nothing, and Bi's in Bi₂Se₃ by over half."], "caution": "Some of these results are doubtful; see the notes after them.", "structure": {"cell": {"a": 8.6, "b": 4.308, "c": 12.899, "beta": 109.45}, "sites": [["Ta", "1a", 0, 0, 0], ["Ta", "1a", 0.2471, 0, 0.4984], ["Ta", "1a", 0.498, 0, -0.0001], ["Ta", "1b", 0.6239, 0.5, 0.7484], ["V", "1a", 0.7481, 0, 0.4966], ["V", "1b", 0.1213, 0.5, 0.7464], ["V", "1b", 0.3746, 0.5, 0.2498], ["V", "1b", 0.8729, 0.5, 0.2499], ["Ru", "1a", 0.1836, 0, 0.8715], ["Ru", "1a", 0.4387, 0, 0.3736], ["Ru", "1a", 0.6873, 0, 0.8746], ["Ru", "1a", 0.9317, 0, 0.3722], ["Ru", "1b", 0.0644, 0.5, 0.1278], ["Ru", "1b", 0.3071, 0.5, 0.624], ["Ru", "1b", 0.5608, 0.5, 0.1269], ["Ru", "1b", 0.8123, 0.5, 0.6209], ["Sb", "1a", 0.125, 0, 0.251], ["Sb", "1a", 0.3716, 0, 0.7489], ["Sb", "1a", 0.6229, 0, 0.2496], ["Sb", "1a", 0.8736, 0, 0.745], ["Sb", "1b", 0.2477, 0.5, 0.9983], ["Sb", "1b", 0.4996, 0.5, 0.4976], ["Sb", "1b", 0.7507, 0.5, 0.0026], ["Sb", "1b", 0.9947, 0.5, 0.4957]], "relaxed_in": "r²SCAN", "starting_structure": "a calculated one from the Open Quantum Materials Database"}, "values": {"sites": {"Ta1": {"Vzz_1e21_V_per_m2": -0.85, "asymmetry": 0.93, "isotope": "181Ta", "quadrupole_coupling_size_MHz": 65.2, "highest_NQR_line_MHz": 12.7}, "Ta2": {"Vzz_1e21_V_per_m2": -1.43, "asymmetry": 0.23, "isotope": "181Ta", "quadrupole_coupling_size_MHz": 109, "highest_NQR_line_MHz": 23.3}, "Ta3": {"Vzz_1e21_V_per_m2": -2.11, "asymmetry": 0.31, "isotope": "181Ta", "quadrupole_coupling_size_MHz": 162, "highest_NQR_line_MHz": 34.3}, "Ta4": {"Vzz_1e21_V_per_m2": 1.29, "asymmetry": 0.25, "isotope": "181Ta", "quadrupole_coupling_size_MHz": 98.7, "highest_NQR_line_MHz": 21.0}, "V1": {"Vzz_1e21_V_per_m2": -0.31, "asymmetry": 0.06, "isotope": "51V", "quadrupole_coupling_size_MHz": 0.385, "highest_NQR_line_MHz": 0.083}, "V2": {"Vzz_1e21_V_per_m2": 0.182, "asymmetry": 0.78, "isotope": "51V", "quadrupole_coupling_size_MHz": 0.228, "highest_NQR_line_MHz": 0.046}, "V3": {"Vzz_1e21_V_per_m2": 0.52, "asymmetry": 0.67, "isotope": "51V", "quadrupole_coupling_size_MHz": 0.654, "highest_NQR_line_MHz": 0.133}, "V4": {"Vzz_1e21_V_per_m2": 0.3, "asymmetry": 0.12, "isotope": "51V", "quadrupole_coupling_size_MHz": 0.371, "highest_NQR_line_MHz": 0.079}, "Ru1": {"Vzz_1e21_V_per_m2": -3.63, "asymmetry": 0.75, "isotope": "101Ru", "quadrupole_coupling_size_MHz": 40.4, "highest_NQR_line_MHz": 11.1}, "Ru2": {"Vzz_1e21_V_per_m2": -3.01, "asymmetry": 0.01, "isotope": "101Ru", "quadrupole_coupling_size_MHz": 33.5, "highest_NQR_line_MHz": 10.1}, "Ru3": {"Vzz_1e21_V_per_m2": -0.135, "asymmetry": 0.13, "isotope": "101Ru", "quadrupole_coupling_size_MHz": 1.5, "highest_NQR_line_MHz": 0.448}, "Ru4": {"Vzz_1e21_V_per_m2": -3.08, "asymmetry": 0.01, "isotope": "101Ru", "quadrupole_coupling_size_MHz": 34.3, "highest_NQR_line_MHz": 10.3}, "Ru5": {"Vzz_1e21_V_per_m2": -3.33, "asymmetry": 0.9, "isotope": "101Ru", "quadrupole_coupling_size_MHz": 37.1, "highest_NQR_line_MHz": 9.97}, "Ru6": {"Vzz_1e21_V_per_m2": 3.54, "asymmetry": 0.03, "isotope": "101Ru", "quadrupole_coupling_size_MHz": 39.3, "highest_NQR_line_MHz": 11.8}, "Ru7": {"Vzz_1e21_V_per_m2": -3.41, "asymmetry": 0.84, "isotope": "101Ru", "quadrupole_coupling_size_MHz": 37.9, "highest_NQR_line_MHz": 10.3}, "Ru8": {"Vzz_1e21_V_per_m2": -3.06, "asymmetry": 0.05, "isotope": "101Ru", "quadrupole_coupling_size_MHz": 34.0, "highest_NQR_line_MHz": 10.2}, "Sb1": {"Vzz_1e21_V_per_m2": 1.34, "asymmetry": 0.75, "Vzz_axis": "along a", "isotope": "121Sb", "quadrupole_coupling_size_MHz": 17.5, "highest_NQR_line_MHz": 4.84}, "Sb2": {"Vzz_1e21_V_per_m2": -1.21, "asymmetry": 0.33, "Vzz_axis": "at 18° to its shortest bond (to Ru)", "isotope": "121Sb", "quadrupole_coupling_size_MHz": 15.9, "highest_NQR_line_MHz": 4.67}, "Sb3": {"Vzz_1e21_V_per_m2": -0.67, "asymmetry": 0.95, "Vzz_axis": "at 49° to its shortest bond (to Ru)", "isotope": "121Sb", "quadrupole_coupling_size_MHz": 8.86, "highest_NQR_line_MHz": 2.36}, "Sb4": {"Vzz_1e21_V_per_m2": 1.34, "asymmetry": 0.56, "Vzz_axis": "at 88° to its shortest bond (to Ru)", "isotope": "121Sb", "quadrupole_coupling_size_MHz": 17.6, "highest_NQR_line_MHz": 5.01}, "Sb5": {"Vzz_1e21_V_per_m2": 1.18, "asymmetry": 0.29, "Vzz_axis": "at 52° to its shortest bond (to Ru)", "isotope": "121Sb", "quadrupole_coupling_size_MHz": 15.5, "highest_NQR_line_MHz": 4.57}, "Sb6": {"Vzz_1e21_V_per_m2": 1.71, "asymmetry": 0.22, "Vzz_axis": "towards a neighbouring Ru", "isotope": "121Sb", "quadrupole_coupling_size_MHz": 22.4, "highest_NQR_line_MHz": 6.67}, "Sb7": {"Vzz_1e21_V_per_m2": 0.46, "asymmetry": 0.06, "Vzz_axis": "at 48° to its shortest bond (to Ru)", "isotope": "121Sb", "quadrupole_coupling_size_MHz": 6.0, "highest_NQR_line_MHz": 1.8}, "Sb8": {"Vzz_1e21_V_per_m2": -1.05, "asymmetry": 0.21, "Vzz_axis": "towards a neighbouring Ru", "isotope": "121Sb", "quadrupole_coupling_size_MHz": 13.8, "highest_NQR_line_MHz": 4.09}}}, "ground_state": {"method": "r²SCAN", "program": "dft", "energy_above_hull_meV_per_atom": 14, "magnetic_order": "none"}, "notes_on_the_results": {"notes": ["By Löwdin's projections, Sb1's p orbital along the axis of Vzz holds 1.19 electrons, and the two across it 1.20 each on average; Sb4's p orbital along the axis of Vzz holds 1.19 electrons, and the two across it 1.19 each on average; Sb6's p orbital along the axis of Vzz holds 1.18 electrons, and the two across it 1.19 each on average. These counts move charge from anions to cations, so they compare only between sites with like neighbours, and to about 0.03 electron. In our tests an imbalance of under 0.2 electron followed the gradient poorly.", "Where the asymmetry is near 1, Vzz's sign and axis say little.", "The remaining notes are on the crystal's structure and ground state.", "In r²SCAN, a gap as narrow as this crystal's is often half the real one, or less."]}, "run_times": {"this_property": ["r²SCAN single point with electric field gradients (24 atoms, 100 k-points): 54 s on 16 vCPUs (AMD EPYC).", "r²SCAN single point (24 atoms, 100 k-points): 65 s on 16 vCPUs (AMD EPYC).", "Together these used 32 vCPU-minutes."]}}